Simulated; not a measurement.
{"formula": "Nb4AlC2", "space_group": "Cmcm", "property": "relaxed structure and formation energy", "method": {"name": "r²SCAN", "program": "dft", "known_error": "On alloys and other crystals with few anions or none in our tests, it missed measured formation enthalpies by 0.05 eV per atom and volumes by 1.5% on average. Its competing phases and elements may have used one too. Put on one zero, their energies agreed within 0.13 meV per atom in nine of ten, but about one magnetic run in fifty ended in another state."}, "notes": ["A learned potential took the relaxation's first steps, and DFT finished it. No distortion of lower symmetry was looked for, except any that an order of spins or orbitals brings, so the crystal may be unstable against one.", "The hull is built from a list of measured and predicted phases of these elements, in the same method. Most of those were relaxed by a learned potential and then loosely by DFT, which in a few left the potential's cell as it was.", "In our tests the cohesive energies of 22 transition metals missed by 0.4 eV per atom on average, and a compound carries its elements' errors in proportion.", "The states at the Fermi level are averaged over about 0.1 eV.", "A label such as Nb1 counts that element's sites, in the structure's order.", "The formation energy is relative to bcc Nb, fcc Al and graphite.", "Our list of phases has no other structure of this formula, so none was compared."], "values": {"formation_energy_eV_per_atom": -0.551, "energy_above_hull_meV_per_atom": 46, "cohesive_energy_eV_per_atom": 6.91, "band_gap_eV": 0.0, "states_at_fermi_level_per_eV_per_atom": 0.41, "unenhanced_sommerfeld_coefficient_mJ_per_K2_per_mol_of_atoms": 0.97, "density_g_per_cm3": 7.14, "volume_Å3_per_atom": 14.04, "magnetic_order": "none", "dimensions_of_bonding": 3, "is_polar": false, "nearest_neighbours_Å": {"Nb–C": 2.18, "Nb–Al": 2.62}, "neighbours": {"Nb1": "4 C at 2.29 Å, 12 Nb at 3.03 to 3.39 Å and 2 Al at 3.04 Å", "Nb2": "2 C at 2.20 Å (152° apart), 2 Al at 2.62 Å and 10 Nb (4 at 2.97, 2 at 3.29 and 4 at 3.39 Å) [1 more Al at 3.26 Å]", "Nb3": "3 C at 2.18 Å, 2 Al at 2.69 Å and 10 Nb at 2.94 to 3.29 Å", "Al": "8 Nb (2 at 2.62, 4 at 2.69 and 2 at 3.04 Å)", "C": "6 Nb (3 at 2.18, 1 at 2.20 and 2 at 2.29 Å) [CNb₆ octahedron, angles 85 to 98°]"}, "shortest_distances_of_other_pairs_Å": {"Al–Al": 3.29}, "lowest_mixture_of_other_formulas": [{"formula": "Nb3Al2C", "space_group": "P4_132", "share_of_atoms": 0.429, "formation_energy_eV_per_atom": -0.555, "structure_is_from": "the Materials Project"}, {"formula": "Nb2C", "space_group": "Pnma", "share_of_atoms": 0.375, "formation_energy_eV_per_atom": -0.591, "structure_is_from": "the Materials Project"}, {"formula": "Nb6C5", "space_group": "C2/m", "share_of_atoms": 0.196, "formation_energy_eV_per_atom": -0.699, "structure_is_from": "the Materials Project"}], "energy_above_that_mixture_meV_per_atom": 46}, "structure": {"cell": {"a": 3.286, "b": 10.588, "c": 11.298}, "sites": [["Nb", "4a", 0, 0, 0], ["Nb", "4c", 0, 0.4147, 0.25], ["Nb", "8f", 0, 0.2628, 0.6071], ["Al", "4c", 0, 0.1069, 0.25], ["C", "8f", 0, 0.3638, 0.0608]], "relaxed_in": "r²SCAN", "before_relaxation": {"source": "a calculated one from the Alexandria database", "space_group": "Cmcm", "cell": {"a": 3.304, "b": 10.652, "c": 11.338}, "sites": [["Nb", "4a", 0, 0, 0], ["Nb", "4c", 0, 0.416, 0.25], ["Nb", "8f", 0, 0.2619, 0.6069], ["Al", "4c", 0, 0.1079, 0.25], ["C", "8f", 0, 0.3646, 0.061]]}}, "notes_on_the_results": {"notes": ["Through its 4 C, Nb1 shares edges with 4 Nb, and corners with 12 Nb (Nb–C–Nb 93 to 176°). Through its 2 C, Nb2 shares corners with 10 Nb (Nb–C–Nb 85 to 165°). Through its 3 C, Nb3 shares edges with 3 Nb, and corners with 9 Nb (Nb–C–Nb 85 to 176°). That count leaves out Al.", "No lower state came from starting with parallel spins."]}, "run_times": {"relaxation_and_ground_state": ["The learned potential PET-MAD, first guess at the structure, which DFT may not use (14 atoms): 12 s on 4 vCPUs (AMD EPYC).", "r²SCAN single point, 5 runs (14 atoms): from 7 s (192 k-points, light settings) to 31 s (450 k-points) on 4 vCPUs, summing to 1.8 min.", "r²SCAN relaxation (14 atoms, 192 k-points, 6 steps): 7 s on 16 vCPUs (AMD EPYC).", "r²SCAN relaxation (14 atoms, 450 k-points, 4 steps): 61 s on 4 vCPUs (Intel Xeon Platinum 8375C).", "r²SCAN single point with band energies (14 atoms, 240 k-points, bands at 223 k-points): 28 s on 4 vCPUs (Intel Xeon 6975P-C).", "Together these used 16 vCPU-minutes."]}}